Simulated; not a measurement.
{"formula": "SrRh2Ga2B", "space_group": "P4/mmm", "property": "magnetic moments under pressure", "method": {"name": "r²SCAN, from cells of slightly less and more volume with the shape and atoms relaxed, at 0 K", "program": "dft", "known_error": "In our tests of r²SCAN on three strongly magnetic metals, the net moment's fall with pressure was within 12% of the measured one in two of them, but three times too small in YFe₂, and in 29 crystals whose d ln m/d ln V was 1 or more, another meta-GGA found no magnetic order in half, and typically differed by a factor of two in the rest."}, "caution": "Some of these results are doubtful; see the notes after them.", "structure": {"cell": {"a": 4.165, "c": 5.819}, "sites": [["Sr", "1a", 0, 0, 0], ["Rh", "2e", 0, 0.5, 0.5], ["Ga", "2h", 0.5, 0.5, 0.2326], ["B", "1b", 0, 0, 0.5]], "relaxed_in": "r²SCAN", "starting_structure": "a calculated one from the Alexandria database"}, "values": {"log_moment_slope_with_log_volume": 3.65, "hydrostatic_bulk_modulus_GPa": 109}, "ground_state": {"method": "r²SCAN", "program": "dft", "energy_above_hull_meV_per_atom": 99, "magnetic_order": "ferromagnetic", "kind_of_order_is_decided_in_this_method": false}, "notes_on_the_results": {"notes": ["With 2% less and more volume (steps of 0.02 in ln V), and the shape and atoms relaxed, in the same magnetic order, the pressure changes by +2.32 and −2.06 GPa, which is a bulk modulus of 109 GPa. Each 1% of volume changes a by 0.24% and c by 0.51%.", "The integral of the spin density's size, which is 0.06 μB per atom, changes by −6.61% when squeezed and by +7.98% when stretched, so d ln m/d ln V is 3.65. The net moment changes by −0.021 and +0.025 μB per formula unit.", "Its elastic constants didn't settle whether the structure is mechanically stable, and these results are for it with its symmetry kept.", "The remaining notes are on the crystal's structure and ground state.", "The magnetic order is undecided, since the lowest states are too close to rank with confidence. DFT often gives a metal weak moments that the real one lacks, so this one's may not be real."]}, "run_times": {"this_property": ["r²SCAN relaxation in a fixed cell, 5 runs (6 atoms, 864 k-points, spin-polarised): from 9 s (1 step) to 22 s (3 steps) on 16 vCPUs (Intel Xeon), summing to 69 s."]}}